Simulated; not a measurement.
{"formula": "Ag2CdSiTe2Se2", "space_group": "Fmm2", "property": "effective masses", "method": {"name": "r²SCAN+rVV10 without spin–orbit coupling or phonons, as the bare bands' conductivity masses, averaged over each edge's carriers at 300 K", "program": "The DFT code and BoltzTraP2 26.3.1"}, "notes": ["A carrier's mass is the harmonic mean over directions.", "The distance to the next band is the least at one k-point, among the states within 0.1 eV of the edge.", "Spin–orbit coupling on its heavy atoms can change the masses markedly.", "Coordinates of k are in the reciprocal axes of the conventional cell.", "The remaining notes are on the crystal's structure and ground state.", "r²SCAN+rVV10 puts Cu's and Ag's filled d levels too high, so such a compound's gap is typically 0.6 to 1.1 eV too narrow, and can close."], "caution": "Some of these results are doubtful; see the notes after them.", "structure": {"cell": {"a": 8.439, "b": 8.712, "c": 12.215}, "sites": [["Ag", "8b", 0.25, 0.25, 0], ["Cd", "4a", 0, 0, 0.2311], ["Si", "4a", 0, 0, 0.7289], ["Te", "8c", 0, 0.2275, 0.8553], ["Se", "8d", 0.2205, 0, 0.6175]], "relaxed_in": "r²SCAN+rVV10", "starting_structure": "a calculated one from the Open Quantum Materials Database"}, "values": {"electron_mass_mₑ": 0.12, "electron_masses_by_direction_mₑ": {"along a": 0.11, "along b": 0.11, "along c": 0.14}, "electron_density_of_states_mass_mₑ": 0.11, "effective_density_of_conduction_states_at_300_K_per_cm3": 9.2e+17, "conduction_bottom_at": "Γ", "distance_to_the_next_conduction_band_eV": 1.35, "hole_mass_mₑ": 0.62, "hole_masses_by_direction_mₑ": {"along a": 0.25, "along b": 1.4, "along c": 6.6}, "hole_density_of_states_mass_mₑ": 1.1, "effective_density_of_valence_states_at_300_K_per_cm3": 3.1e+19, "valence_top_at": "zone-boundary point k = (1, 0, 0)", "distance_to_the_next_valence_band_eV": 0.65}, "ground_state": {"method": "r²SCAN+rVV10", "program": "dft", "energy_above_hull_meV_per_atom": 70, "magnetic_order": "none"}, "notes_on_the_results": {"notes": ["The gap of these bands, 0.43 eV, is well under HSE06's with spin–orbit coupling, 0.89, so a light band's mass is probably too light."], "on_the_method": {"known_error": "These bands' gap is far from HSE06's, which our tests don't cover, and a light band's mass can then be off by a factor of two or more."}}, "run_times": {"this_property": ["r²SCAN+rVV10 single point with band energies (8 atoms, 96 k-points, bands at 48 k-points): 29 s on 4 vCPUs (AMD EPYC).", "r²SCAN+rVV10 single point with band energies, 5 runs (8 atoms, 96 k-points): from 18 s (bands at 248 k-points) to 33 s (bands at 252 k-points) on 16 vCPUs (AMD EPYC), summing to 1.9 min.", "BoltzTraP2, band interpolation and Boltzmann transport (8 atoms, 3 bands, 711 irreducible k-points): 15 s on 4 vCPUs (Intel Xeon).", "Together these used 33 vCPU-minutes."]}}